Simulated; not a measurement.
{"formula": "C10H11ClO2", "space_group": "P-1", "property": "band gap under pressure", "method": {"name": "r²SCAN+rVV10, from cells of slightly less and more volume with the shape and atoms relaxed, at 0 K", "program": "dft", "known_error": "In our tests of r²SCAN on nine mostly stiff crystals without moments, the gap's dE/d ln V was on average 1.0 eV from the measured one and its dE/dP 7 meV per GPa, though a soft crystal's error per GPa can be many times that."}, "notes": ["The remaining notes are on the crystal's structure and ground state.", "In a crystal of molecules, the gap in r²SCAN+rVV10 was typically 35 to 45% narrower than by G₀W₀ in our tests."], "caution": "Some of these results are doubtful; see the notes after them.", "structure": {"cell": {"a": 7.472, "b": 7.736, "c": 8.67, "alpha": 109.2, "beta": 104.64, "gamma": 100.01}, "sites": [["C", "2i", 0.0007, 0.2263, 0.472], ["C", "2i", 0.0199, 0.7746, 0.8098], ["C", "2i", 0.0954, 0.8494, 0.7056], ["C", "2i", 0.1511, 0.3743, 0.265], ["C", "2i", 0.1711, 0.376, 0.5489], ["C", "2i", 0.2089, 0.3908, 0.8585], ["C", "2i", 0.2432, 0.4483, 0.4412], ["C", "2i", 0.2867, 0.9716, 0.0608], ["C", "2i", 0.2759, 0.466, 0.7375], ["C", "2i", 0.3598, 0.012, 0.2503], ["H", "2i", 0.0623, 0.8317, 0.4496], ["H", "2i", 0.1385, 0.4893, 0.9256], ["H", "2i", 0.2078, 0.4309, 0.183], ["H", "2i", 0.2277, 0.964, 0.76], ["H", "2i", 0.1084, 0.2487, 0.7965], ["H", "2i", 0.2521, 0.0404, 0.3122], ["H", "2i", 0.2773, 0.1055, 0.0462], ["H", "2i", 0.3355, 0.3933, 0.9566], ["H", "2i", 0.3737, 0.5656, 0.4996], ["H", "2i", 0.3835, 0.9124, -0.0034], ["H", "2i", 0.488, 0.1334, 0.3136], ["O", "2i", 0.1012, 0.8353, 0.9833], ["O", "2i", 0.4176, 0.6056, 0.7972], ["Cl", "2i", 0.4288, 0.813, 0.2874]], "relaxed_in": "r²SCAN+rVV10", "starting_structure": "a measured one from the Crystallography Open Database"}, "values": {"gap_slope_with_pressure_meV_per_GPa": null, "gap_slope_with_log_volume_eV": null, "least_direct_gap_slope_with_log_volume_eV": null, "hydrostatic_bulk_modulus_GPa": null}, "ground_state": {"method": "r²SCAN+rVV10", "program": "dft", "energy_above_hull_meV_per_atom": 192, "band_gap_eV": 3.22, "magnetic_order": "none"}, "notes_on_the_results": {"notes": ["Under pressure the structure rearranges, with atoms moving by up to 0.17 Å, so the numbers that follow may be far off, and don't count as results. With 2% less and more volume (steps of 0.02 in ln V), and the shape and atoms relaxed, the pressure changes by +0.27 and −0.20 GPa, which is a bulk modulus of 11.7 GPa. Each 1% of volume changes a by 0.60%, b by 0.28% and c by 0.13%, and the angles too. The r²SCAN+rVV10 gap changes by −24 meV when squeezed and by +24 meV when stretched, so dE/d ln V is 1.22 eV and dE/dP is −104.2 meV per GPa. The least direct gap changes by −27 meV when squeezed and by +29 meV when stretched, so its dE/d ln V is 1.40 eV and its dE/dP is −119.6 meV per GPa.", "The remaining notes are on the crystal's structure and ground state.", "Its volume ends 10% smaller than in the measured structure from which it began. The calculation leaves out thermal and zero-point expansion."]}, "run_times": {"this_property": ["r²SCAN+rVV10 relaxation in a fixed cell, 11 runs (48 atoms, 100 k-points): from 24 s (1 step) to 2.7 min (12 steps) on 16 vCPUs (Intel Xeon), summing to 20 min.", "r²SCAN+rVV10 single point with band energies, 3 runs (48 atoms, 3×3×3 k-mesh, bands at 57 k-points): 11 to 17 s each on 16 vCPUs (Intel Xeon), summing to 40 s.", "Together these used 5.6 vCPU-hours."]}}